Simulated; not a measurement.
{"formula": "Bi2OSe2", "space_group": "Ibam", "property": "band gap under pressure", "method": {"name": "r²SCAN, from cells of slightly less and more volume with the shape and atoms relaxed, at 0 K", "program": "dft", "known_error": "In our tests of r²SCAN on nine mostly stiff crystals without moments, the gap's dE/d ln V was on average 1.0 eV from the measured one and its dE/dP 7 meV per GPa, though a soft crystal's error per GPa can be many times that."}, "notes": ["The slopes leave out spin–orbit coupling, which can change them.", "The remaining notes are on the crystal's structure and ground state.", "Without spin–orbit coupling, the gap in r²SCAN of a compound of Pb, Bi or Po can be far wider than the real one, as it is in PbTe and Bi₂Te₃.", "With spin–orbit coupling a gap in r²SCAN is usually too narrow, so it needn't be nearer the real one than the gap without."], "caution": "Some of these results are doubtful; see the notes after them.", "values": {"gap_slope_with_pressure_meV_per_GPa": null, "gap_slope_with_log_volume_eV": null, "least_direct_gap_slope_with_log_volume_eV": -1.1, "hydrostatic_bulk_modulus_GPa": null}, "structure": {"cell": {"a": 7.041, "b": 11.72, "c": 5.87}, "sites": [["Bi", "8j", 0.2162, 0.0893, 0], ["O", "4a", 0, 0, 0.25], ["Se", "8j", 0.1518, 0.3676, 0]], "relaxed_in": "r²SCAN", "starting_structure": "a calculated one from the Alexandria database"}, "ground_state": {"method": "r²SCAN", "program": "dft", "energy_above_hull_meV_per_atom": 102, "band_gap_eV": 1.34, "band_gap_with_spin_orbit_eV": 0.87, "magnetic_order": "none"}, "notes_on_the_results": {"notes": ["With 2% less and more volume (steps of 0.02 in ln V), and the shape and atoms relaxed, the pressure changes by +0.78 and −0.61 GPa, which is a bulk modulus of 34.6 GPa. Each 1% of volume changes a by 0.22%, b by 0.57% and c by 0.21%. Since layers, chains and molecules are too easily squeezed without dispersion forces, that modulus can't be trusted, and nor can a slope per GPa, so neither counts as a result.", "The r²SCAN gap changes by −14 meV when squeezed and by −10 meV when stretched. Those make no single slope. The squeezed side alone gives a dE/d ln V of 0.68 eV and the stretched side −0.49, and neither counts as a result.", "The least direct gap changes by +22 meV when squeezed and by −22 meV when stretched, so its dE/d ln V is −1.10 eV and its dE/dP is 31.8 meV per GPa.", "Its elastic constants didn't settle whether the structure is mechanically stable, and these results are for it with its symmetry kept.", "The remaining notes are on the crystal's structure and ground state.", "Another structure of this formula, one from the Materials Project in space group P4/nmm, lies 72 meV per atom below the crystal."]}, "run_times": {"this_property": ["r²SCAN relaxation in a fixed cell, 8 runs (10 atoms, 160 k-points): from 9 s (1 step) to 18 s (5 steps) on 16 vCPUs (AMD EPYC), summing to 1.7 min.", "r²SCAN single point with band energies, 3 runs (10 atoms, 48 k-points): from 19 s (bands at 51 k-points) to 20 s (bands at 50 k-points) on 4 vCPUs (AMD EPYC), summing to 58 s.", "Together these used 31 vCPU-minutes."]}}